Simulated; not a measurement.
{"formula": "Cs2Sr(N3)4", "space_group": "Cmcm", "property": "refractive index and optical absorption", "method": {"name": "r²SCAN by independent particles, moved to HSE06's gap, without excitons, local fields, phonons or spin–orbit coupling", "program": "dft", "known_error": "In our tests on 54 crystals with direct gaps over 1.2 eV, it missed the refractive index measured below the gap by 3% on average, while Abbe numbers were about a quarter too high, and absorption near the edge was often only half the measured."}, "notes": ["Local fields, which are strong in a molecule or a molecular ion, would lower the index most along its bonds, and can halve the birefringence.", "Coordinates of k are in the reciprocal axes of the conventional cell.", "The remaining notes are on the crystal's structure and ground state.", "r²SCAN makes azides too stable beside N₂. So an azide can seem stable though the real one would release energy by giving off N₂.", "The gap in r²SCAN is typically 20 to 30% too narrow, by our tests."], "values": {"refractive_index_at_long_wavelengths": 1.79, "electronic_permittivity": 3.2, "refractive_index_at_589_nm": 1.83, "refractive_index_at_589_nm_by_polarisation": {"along a": 2.11, "along b": 1.68, "along c": 1.67}, "birefringence_at_long_wavelengths": 0.396, "birefringence_at_589_nm": 0.434, "abbe_number": 27, "onset_of_direct_absorption_at_1_per_μm_eV": 5.35, "onset_above_band_gap_eV": 0.14, "onset_of_direct_absorption_at_10_per_μm_eV": 5.56, "direct_absorption_at_589_nm_per_μm": 0, "efficiency_of_an_ideal_solar_cell_0.5_μm_thick_by_direct_absorption_percent": 0.0}, "structure": {"cell": {"a": 12.711, "b": 14.549, "c": 11.787}, "sites": [["Cs", "8f", 0, 0.1183, 0.0823], ["Cs", "8g", 0.2446, 0.3802, 0.25], ["Sr", "8f", 0, 0.3654, 0.5788], ["N", "4c", 0, 0.3344, 0.25], ["N", "4c", 0, 0.7697, 0.25], ["N", "4c", 0, 0.8506, 0.25], ["N", "4c", 0, 0.9315, 0.25], ["N", "8d", 0.25, 0.25, 0], ["N", "8e", 0.194, 0, 0], ["N", "8e", 0.2858, 0, 0], ["N", "8e", 0.3787, 0, 0], ["N", "8f", 0, 0.3345, 0.1503], ["N", "8g", 0.1344, 0.591, 0.25], ["N", "8g", 0.1956, 0.1547, 0.25], ["N", "8g", 0.22, 0.6233, 0.25], ["N", "16h", 0.1649, 0.2583, 0.5372]], "relaxed_in": "r²SCAN", "starting_structure": "a calculated one from the Materials Project"}, "ground_state": {"method": "r²SCAN", "program": "dft", "energy_above_hull_meV_per_atom": 30, "magnetic_order": "none"}, "notes_on_the_results": {"notes": ["Every transition is moved up by 0.84 eV, which makes the least direct gap 5.22 eV, as in HSE06. That is also its band gap, to within 0.02 eV.", "The transition across r²SCAN's least direct gap, at a point near k = (0.6, 0, 0), is forbidden or nearly so: its Kane energy 2|p|²/m is under 0.01 eV. The first transition at that point whose mean Kane energy is 1 eV or more lies 0.57 eV higher.", "Some polarisation reaches 1 per μm at 5.33 eV, and at 5.52 eV all of them do, a spread of 0.19 eV. By axis, it is first reached at 5.33 eV along a, 5.52 eV along b and 5.34 eV along c.", "Up to 12 eV, the mean ε₂, smoothed by 0.1 eV, has peaks of 11 at 6.7 eV, 1.0 at 8.8 eV and 0.78 at 10.6 eV.", "The onsets share the error of HSE06's gap. In our tests on crystals other than halides to which it gave 4 to 6 eV, HSE06 missed 14 measured band gaps by 0.4 eV on average, nearly always too narrow, and 28 edges of absorption by as much, either way."]}, "run_times": {"this_property": ["HSE06 single point with band energies (60 atoms, 4 k-points, bands at 4 k-points): 33 s on 32 vCPUs (AMD EPYC).", "r²SCAN single point with independent-particle optics (60 atoms, 16 k-points, 8-point k-mesh for the optics, 410 bands, k·p interpolation between the k-points): 81 s on 16 vCPUs (AMD EPYC).", "r²SCAN single point with independent-particle optics (60 atoms, 16 k-points, 1 k-point for the optics, 135 empty bands): 42 s on 16 vCPUs (AMD EPYC).", "Together these used 50 vCPU-minutes."]}}